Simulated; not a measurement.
{"formula": "FrMn(HSO4)(SO4)·2H2O", "space_group": "P1", "property": "effective masses", "method": {"name": "r²SCAN+U without spin–orbit coupling or phonons, as the bare bands' conductivity masses, averaged over each edge's carriers at 300 K", "program": "The DFT code and BoltzTraP2 26.3.1"}, "notes": ["A carrier's mass is the harmonic mean over directions.", "The distance to the next band is the least at one k-point, among the states within 0.1 eV of the edge.", "A density-of-states mass is that of one band with both spins which would hold as many carriers.", "The moments are held in their order, which a real crystal may have lost at 300 K. Another order, even of nearly the same energy, can halve or double a heavy mass.", "Values are capped at 50 mₑ. A heavier mass is only rough, and the interpolation's noise can make it far too light.", "These masses can depend strongly on the U, and with the same U two codes differed by a quarter in one of our tests. Real carriers in such a crystal may hop as small polarons, which are left out.", "Coordinates of k are in the reciprocal axes of the conventional cell.", "The remaining notes are on the crystal's structure and ground state.", "Nearly all the compounds of Fr from which the hull is built are copies of like elements' compounds, so a missing competing phase is likelier than usual.", "In our tests on oxides of divalent Mn or Ni, the gap in r²SCAN with a U was mostly too narrow, by up to 1.8 eV.", "r²SCAN+U can choose the wrong magnetic order, or give one to a crystal that really has none."], "caution": "Some of these results are doubtful; see the notes after them.", "values": {"electron_mass_mₑ": 0.49, "electron_masses_by_direction_mₑ": {"at 12° from the normal to the ac plane": 0.48, "at 12° from the normal to the bc plane": 0.49, "at 13° from c": 0.5}, "electron_density_of_states_mass_mₑ": 0.3, "effective_density_of_conduction_states_at_300_K_per_cm3": 4.2e+18, "conduction_bottom_at": "Γ", "distance_to_the_next_conduction_band_of_its_spin_eV": 1.84, "distance_to_the_conduction_bottom_of_the_other_spin_eV": 0.17, "hole_mass_mₑ": 7.4, "hole_masses_by_direction_mₑ": {"at 4° from a": 2.8, "at 19° from the normal to the ac plane": 28, "at 19° from c": "over 50"}, "hole_density_of_states_mass_mₑ": 6.2, "effective_density_of_valence_states_at_300_K_per_cm3": 3.9e+20, "valence_top_at": "zone-boundary point k = (0.5, 0, 0)", "distance_to_the_next_valence_band_of_its_spin_eV": 0.09, "distance_to_the_valence_top_of_the_other_spin_eV": 1.26}, "structure": {"cell": {"a": 4.966, "b": 5.921, "c": 8.489, "alpha": 102.37, "beta": 91.79, "gamma": 92.97}, "sites": [["Fr", "1a", 0.0016, 0.0223, 0.0102], ["Mn", "1a", -0.0233, 0.9666, 0.5168], ["H", "1a", -0.0623, 0.5837, 0.6559], ["H", "1a", 0.2522, 0.6217, 0.6421], ["H", "1a", 0.4991, 0.5431, 0.0204], ["H", "1a", 0.7284, 0.3254, 0.4268], ["H", "1a", 1.0181, 0.3453, 0.3661], ["S", "1a", 0.4453, 0.686, 0.2773], ["S", "1a", 0.5001, 0.2658, 0.7336], ["O", "1a", 0.0827, 0.6984, 0.6478], ["O", "1a", 0.2941, 0.8875, 0.3447], ["O", "1a", 0.3102, 0.4639, 0.2809], ["O", "1a", 0.2054, 0.2176, 0.6994], ["O", "1a", 0.4658, 0.701, 0.0957], ["O", "1a", 0.5513, 0.3236, 0.9122], ["O", "1a", 0.7219, 0.7067, 0.3463], ["O", "1a", 0.5905, 0.4624, 0.6626], ["O", "1a", 0.6424, 0.0549, 0.6682], ["O", "1a", 0.8759, 0.2339, 0.3831]], "relaxed_in": "r²SCAN+U (U = 1.7 eV on Mn)", "starting_structure": "a guess, made by putting other elements into another crystal's structure, with its cell estimated from like compounds, by learned potentials and a fit to DFT's volumes"}, "ground_state": {"method": "r²SCAN+U", "program": "dft", "energy_above_hull_meV_per_atom": 4, "magnetic_order": "ferromagnetic", "kind_of_order_is_decided_in_this_method": false}, "notes_on_the_results": {"notes": ["Holes, whose edge lies at the zone-boundary point k = (0.5, 0, 0): 2.81 mₑ at 4° from a, 28.0 at 19° from the normal to the ac plane and 69 at 19° from c, with a harmonic mean of 7.40. Their density-of-states mass, that of one band with both spins which would hold as many carriers as all their valleys do, is 6.18 mₑ. At the edge's own wavevector, the next band of its spin lies 0.24 eV lower. Among the states within 0.1 eV of the edge, that vertical distance falls to about 0.09 eV. The other spin's edge lies about 1.26 eV lower.", "The remaining notes are on the crystal's structure and ground state.", "The crystal's relaxation moved far from the starting structure.", "The magnetic order is undecided, since the lowest states are too close to rank with confidence.", "The gap depends on the order: in r²SCAN+U and on the same k-points, another state, with opposed spins and no net moment, has a gap that is 0.20 eV wider."], "on_the_method": {"known_error": "We have no test on magnets or on bands as narrow as its holes', whose masses depend strongly on the functional and the U, and whose real carriers often hop as small polarons."}}, "run_times": {"this_property": ["r²SCAN+U single point with band energies, 5 runs (19 atoms, 192 k-points, spin-polarised): from 2.4 min (bands at 122 k-points) to 3.4 min (bands at 320 k-points) on 16 vCPUs (Intel Xeon), summing to 15 min.", "BoltzTraP2, band interpolation and Boltzmann transport (19 atoms, 4 bands, 611 irreducible k-points): 9 s on 4 vCPUs (AMD EPYC).", "Together these used 3.9 vCPU-hours."]}}